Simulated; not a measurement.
{"formula": "KLuTe2", "space_group": "P6_3/mmc", "property": "band gap", "method": {"name": "HSE06, without phonons or spin–orbit coupling, but for the values that name the coupling", "program": "dft", "known_error": "In our tests on 150 semiconductors to which it gave 1 to 4 eV, HSE06 missed the measured gap by 0.3 eV on average, and was up to about 1 eV too narrow in ionic ones."}, "notes": ["HSE06's band edges were sought on its k-mesh, at points where the ground state's bands lie at or near their edges, and where its own levels pointed to a narrower gap. So a place that symmetry doesn't fix is usually taken from those bands, and is only rough.", "The change that spin–orbit coupling makes to the gap is from HSE06 made self-consistent with it.", "In our tests on 16 gaps under 4 eV, HSE06 with the coupling was 0.2 eV narrower than measured on average, and it can be 1 eV narrower in an ionic crystal.", "Coordinates of k are in the reciprocal axes of the conventional cell."], "values": {"band_gap_eV": 2.01, "gap_type": "indirect", "valence_top_at": "Γ", "conduction_bottom_at": "M", "least_direct_gap_eV": 2.99, "least_direct_gap_at": "near k = (0.27, 0, 0)", "band_gap_with_spin_orbit_eV": 1.67, "least_direct_gap_with_spin_orbit_eV": 2.69}, "structure": {"cell": {"a": 4.374, "c": 16.318}, "sites": [["K", "2c", "1/3", "2/3", 0.25], ["Lu", "2a", 0, 0, 0], ["Te", "4f", "1/3", "2/3", 0.6033]], "relaxed_in": "r²SCAN+rVV10", "starting_structure": "a calculated one from the Alexandria database"}, "ground_state": {"method": "r²SCAN+rVV10", "program": "dft", "energy_above_hull_meV_per_atom": 8, "band_gap_eV": 1.62, "band_gap_with_spin_orbit_eV": 1.32, "magnetic_order": "none"}, "notes_on_the_results": {"notes": ["The remaining notes are on the crystal's structure and ground state.", "The crystal lies 8 meV per atom above another structure of this formula, one built by analogy with a form of KErTe₂, in space group R-3m."]}, "run_times": {"this_property": ["HSE06 single point with band energies, 2 runs (8 atoms): 15 s (16 k-points, bands at 1 k-point) and 41 s (54 k-points, bands at 3 k-points) on 16 vCPUs (Intel Xeon).", "HSE06+SOC single point with band energies (8 atoms, 16 k-points, bands at 1 k-point): 66 s on 16 vCPUs (Intel Xeon).", "Together these used 33 vCPU-minutes."]}}